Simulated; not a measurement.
{"formula": "CuInSiS4", "space_group": "I-4", "property": "point defect", "of": {"defect": "interstitial H"}, "method": {"name": "HSE06 supercell at one k-point, with the atoms held where r²SCAN left them after a search in PBEsol, and corrected for its size", "program": "VASP 6.6.1, with our DFT code for the band gap and the permittivities, and pydefect 0.10.1 for the correction", "known_error": "Hydrogen's levels were 0.09 eV from measured ones on average in eight semiconductors."}, "notes": ["Charges from +1 to −1 were calculated, in a supercell of 56 atoms whose images lie 11.2 Å apart. There, at one mean-value k-point, away from Γ, VASP relaxed ten defect structures with PBEsol, and then, with r²SCAN, the best at each charge that the defect held. A relaxation stops, often at its first step in the second functional, once it is predicted to gain under 4 meV more in the first or 8 meV in the second, and that gain is counted. One that runs out of steps may have up to 50 meV left. The size correction (after Kumagai and Oba) uses a static permittivity of 8.7 to 9.6 by axis.", "Only its likeliest places were calculated, so a lower one may have been missed. Only the nearest neighbours are listed, so longer bonds may be left out.", "The remaining notes are on the crystal's structure and ground state.", "r²SCAN puts Cu's and Ag's filled d levels too high, so such a compound's gap is typically 0.6 to 1.1 eV too narrow, and can close."], "caution": "Some of these results are doubtful; see the notes after them.", "values": {"host_band_gap_eV": 2.72, "stable_charges": [1, -1], "transition_levels": [{"charges": "+1/-1", "above_valence_band_eV": 1.97, "below_conduction_band_eV": 0.75}]}, "structure": {"cell": {"a": 5.597, "c": 9.74}, "sites": [["Cu", "2a", 0, 0, 0], ["In", "2b", 0, 0, 0.5], ["Si", "2c", 0, 0.5, 0.25], ["S", "8g", 0.2167, 0.2547, 0.1375]], "relaxed_in": "r²SCAN", "starting_structure": "a calculated one, made by putting other elements into a structure from the Materials Project or the Crystallography Open Database and relaxing it with the learned potential PET-OMat"}, "ground_state": {"method": "r²SCAN", "program": "our DFT code", "energy_above_hull_meV_per_atom": 0, "magnetic_order": "none"}, "notes_on_the_results": {"notes": ["VASP then ran HSE06 on four of the defect's structures and on the perfect cell, with the atoms held. Those are the states that were stable in r²SCAN or might become so, and the hybrid hasn't tested any other charge. The valence-band top is the perfect cell's highest level, moved by r²SCAN's step from its k-point to the true top, and the gap of 2.7 eV is HSE06's by our DFT code.", "As the Fermi level rises through the gap, the defect's charge goes from +1 to −1. (+1/−1) lies 1.97 eV above the valence-band top and 0.75 eV below the conduction-band bottom. It takes more than one electron at once (negative U), and there the charge 0 lies 0.56 eV higher.", "Counting from the valence-band top, the study from r²SCAN's energies, in the same gap, has (+1/−1) at 1.88 eV.", "At a charge of +1, it has 1 S at 1.33 Å. At a charge of −1, it has 1 Si at 1.57 Å and 1 In at 2.07 Å.", "HSE06 often makes so wide a gap too narrow, by a few tenths of an eV or, in the widest, by over 2 eV, so levels may lie further from one edge or both than is given, and one just inside the true gap may be missed."]}, "run_times": {"this_property": ["Our DFT code, r²SCAN single point (7 atoms, 4×4×4 k-mesh): 5 s on 4 vCPUs (Intel Xeon 6975P-C).", "Our DFT code, HSE06 single point with band energies (7 atoms, 4×4×4 k-mesh, bands at 1 k-point): 21 s on 16 vCPUs (AMD EPYC).", "Our DFT code, r²SCAN single point with band energies (7 atoms, 128 k-points, bands at 4 k-points): 6 s on 4 vCPUs (Intel Xeon 6975P-C).", "Our DFT code, r²SCAN DFPT Γ-point phonons, permittivity and Born charges with their ground state (7 atoms, 5×5×5 k-mesh, further k-points of its own for the field's response): 25 s on 16 vCPUs (AMD EPYC).", "pydefect, finite-size charge corrections, 19 runs: 1 to 3 s each on 4 vCPUs (Intel Xeon), summing to 38 s.", "Its runs, timed or not, include those on the perfect crystal, and the semilocal search for the defect's structures."]}}